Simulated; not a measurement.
{"formula": "Mg3RhIn4", "space_group": "I4/mmm", "property": "optical response and colour of a metal", "method": {"name": "r²SCAN", "program": "dft", "known_error": "In our tests on 21 metals, its reflectance near 633 nm missed the measured one by 4 percentage points in the median, but by 19 to 28 in copper, TiN and AuAl₂, and in an earlier test by 38 in VN."}, "notes": ["The spectrum is that of independent particles, without local fields or spin–orbit coupling. The free electrons' damping isn't calculated, but taken as 0.1 eV. The transitions between bands are smeared by 0.1 eV, and their lifetimes, which would smooth peaks and dips, are left out.", "A reflectance is a flat surface's at normal incidence, and the colour is that of its mirror reflection in daylight. They and ε are means over polarisations. The film is free-standing and has that mean ε, and the sunlight is AM1.5G. The sphere is far smaller than the wavelength, and a value for a range is a mean over photon energy. The dip is the lowest clear local minimum from 390 to 750 nm, and its place is only rough.", "The lowest plasmon is taken as the first energy at which ε₁ rises through zero with an ε₂ under 2, or under 5 if that zero is sharp. The strongest peak of energy loss can lie far higher. Over 8 eV ε₁ often grazes zero, so the plasmon can be many eV wide, and another zero could have counted. Its energy hasn't been tested against measurement."], "values": {"unscreened_plasma_energy_of_free_electrons_eV": 6.14, "least_unscreened_plasma_energy_over_polarisations_eV": 4.41, "polarisation_of_plasmon_and_onset": "across c", "lowest_plasmon_eV": 12.19, "interband_onset_eV": null, "reflectance_percent": {"450 nm": 65, "550 nm": 68, "633 nm": 68, "650 nm": 68}, "permittivity_at_633_nm": {"ε1": -11, "ε2": 23}, "dip_in_reflectance": {"wavelength_nm": 480, "reflectance_percent": 65}, "interband_ε2": {"0.5 eV": 59, "0.75 eV": 47, "1 eV": 48, "1.25 eV": 40, "1.5 eV": 29, "2 eV": 22, "3 eV": 16, "5 eV": 4.1}, "plasmonic_quality_−ε1/ε2_at_633_nm": 0.49, "colour_CIELAB": {"L*": 86, "a*": 0, "b*": 2, "C*": 2}, "sunlight_absorbed_by_an_opaque_piece_percent": 28, "daylight_through_a_10_nm_film_percent": 18, "width_of_hyperbolic_range_eV": 0.0, "absorption_of_a_small_sphere_in_water_um2_per_um3": {"400 to 700 nm": 12, "700 to 1350 nm": 3.4}, "mean_interband_ε2_from_800_to_2500_nm": 44}, "structure": {"cell": {"a": 4.33, "c": 17.362}, "sites": [["Mg", "2a", 0, 0, 0], ["Mg", "4e", 0, 0, 0.2462], ["Rh", "2b", 0, 0, 0.5], ["In", "8g", 0, 0.5, 0.1162]], "relaxed_in": "r²SCAN", "starting_structure": "a calculated one from the Alexandria database"}, "ground_state": {"method": "r²SCAN", "program": "dft", "energy_above_hull_meV_per_atom": 97, "magnetic_order": "none"}, "notes_on_the_results": {"notes": ["The free electrons' plasma energy is 6.14 eV (6.8 across c and 4.4 along c). The plasmon is given for light polarised across c, where the crystal conducts best. With the transitions between bands, the lowest plasmon lies at 12.19 eV, where that polarisation's ε₁ rises through zero and ε₂, with the free electrons' part, is 0.30.", "For light polarised across c, the ε₂ of the transitions between bands is already over 1 at 0.3 eV, the lowest energy that is looked at, so no onset is given. A clear window, in which it stays under 1 just above the plasmon, is looked for only where the plasmon lies under 5 eV.", "At 633 nm, by axis, ε is −20 + 22i across c and 6.3 + 25i along c. Depending on the polarisation, it reflects 75% across c and 54% along c, a contrast of 21 points.", "The absorption of a small sphere of it in water has no strong, clear peak between 0.5 and 5 eV, but rises to 96 μm² per μm³ by 5 eV. The sphere's plasmon needs ε₁ near −3.5 and a small ε₂.", "From 1.77 eV to 2.15 eV, ε₁ is negative for one polarisation and positive for another, and that is the widest of several such stretches. But to count as hyperbolic it has to be larger in size than ε₂ in both, and no such range is 0.05 eV wide. Within that stretch it comes nearest at 2.00 eV, where ε is −19 + 20i across c and 7.2 + 27i along c."]}, "run_times": {"this_property": ["r²SCAN single point with independent-particle optics (8 atoms, 400 k-points, 200-point k-mesh for the optics, 104 bands, k·p interpolation between the k-points): 57 s on 4 vCPUs (Intel Xeon)."]}}